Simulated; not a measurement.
{"formula": "CaYGa3", "space_group": "Cmcm", "property": "optical response and colour of a metal", "method": {"name": "r²SCAN", "program": "dft", "known_error": "In our tests on 21 metals, its reflectance near 633 nm missed the measured one by 4 percentage points in the median, but by 19 to 28 in copper, TiN and AuAl₂, and in an earlier test by 38 in VN."}, "notes": ["The spectrum is that of independent particles, without local fields or spin–orbit coupling. The free electrons' damping isn't calculated, but taken as 0.1 eV. The transitions between bands are smeared by 0.1 eV, and their lifetimes, which would smooth peaks and dips, are left out.", "A reflectance is a flat surface's at normal incidence, and the colour is that of its mirror reflection in daylight. They and ε are means over polarisations. The film is free-standing and has that mean ε, and the sunlight is AM1.5G. The sphere is far smaller than the wavelength, and a value for a range is a mean over photon energy. The dip is the lowest clear local minimum from 390 to 750 nm, and its place is only rough.", "The lowest plasmon is taken as the first energy at which ε₁ rises through zero with an ε₂ under 2, or under 5 if that zero is sharp. The strongest peak of energy loss can lie far higher. Over 8 eV ε₁ often grazes zero, so the plasmon can be many eV wide, and another zero could have counted. Its energy hasn't been tested against measurement."], "caution": "The crystal's structure or ground state is in some doubt; see the notes after the results.", "structure": {"cell": {"a": 4.381, "b": 25.484, "c": 4.166}, "sites": [["Ca", "4c", 0, 0.0733, 0.25], ["Y", "4c", 0, 0.7976, 0.25], ["Ga", "4c", 0, 0.3798, 0.25], ["Ga", "4c", 0, 0.4757, 0.25], ["Ga", "4c", 0, 0.6771, 0.25]], "relaxed_in": "r²SCAN", "starting_structure": "a calculated one from the Alexandria database"}, "values": {"unscreened_plasma_energy_of_free_electrons_eV": 2.66, "least_unscreened_plasma_energy_over_polarisations_eV": 1.88, "polarisation_of_plasmon_and_onset": "along a", "lowest_plasmon_eV": 13.43, "interband_onset_eV": null, "reflectance_percent": {"450 nm": 39, "550 nm": 48, "633 nm": 51, "650 nm": 51}, "permittivity_at_633_nm": {"ε1": 0.07, "ε2": 18}, "dip_in_reflectance": {"wavelength_nm": 470, "reflectance_percent": 38}, "interband_ε2": {"0.5 eV": 30, "0.75 eV": 23, "1 eV": 22, "1.25 eV": 22, "1.5 eV": 21, "2 eV": 17, "3 eV": 10, "5 eV": 8.3}, "colour_CIELAB": {"L*": 74, "a*": 1, "b*": 9, "C*": 9}, "sunlight_absorbed_by_an_opaque_piece_percent": 51, "daylight_through_a_10_nm_film_percent": 32, "width_of_hyperbolic_range_eV": 0.0, "absorption_of_a_small_sphere_in_water_um2_per_um3": {"400 to 700 nm": 18, "700 to 1350 nm": 6.4}, "mean_interband_ε2_from_800_to_2500_nm": 23}, "ground_state": {"method": "r²SCAN", "program": "dft", "energy_above_hull_meV_per_atom": 44, "magnetic_order": "none"}, "notes_on_the_results": {"notes": ["The free electrons' plasma energy is 2.66 eV (3.4 along a, 1.9 along b and 2.5 along c). The plasmon is given for light polarised along a, where the crystal conducts best. That polarisation's ε₁ first rises through zero at 1.07 eV, but with an ε₂ of 11 that is too damped to count as a plasmon. The lowest zero that is sharp, or has little loss, is the plasmon at 13.43 eV.", "For light polarised along a, the ε₂ of the transitions between bands is already over 1 at 0.3 eV, the lowest energy that is looked at, so no onset is given. A clear window, in which it stays under 1 just above the plasmon, is looked for only where the plasmon lies under 5 eV.", "At 633 nm, by axis, ε is 2.7 + 14i along a, −0.75 + 22i along b and −1.7 + 18i along c. Depending on the polarisation, it reflects 45% along a, 56% along b and 54% along c, a contrast of 11 points.", "The absorption of a small sphere of it in water has no strong, clear peak between 0.5 and 5 eV, but rises to 61 μm² per μm³ by 5 eV. The sphere's plasmon needs ε₁ near −3.5 and a small ε₂.", "From 3.62 eV to 5.11 eV, ε₁ is negative for one polarisation and positive for another, and that is the widest of several such stretches. But to count as hyperbolic it has to be larger in size than ε₂ in both, and no such range is 0.05 eV wide. Within that stretch it comes nearest at 4.25 eV, where ε is 2.6 + 10i along a, −3.0 + 12i along b and −1.9 + 9.7i along c.", "The remaining notes are on the crystal's structure and ground state.", "Another structure of this formula, one from Alexandria in space group Cmcm too but with its atoms arranged differently, lies 42 meV per atom below the crystal."]}, "run_times": {"this_property": ["r²SCAN single point with independent-particle optics (10 atoms, 288 k-points, 144-point k-mesh for the optics, 148 bands, k·p interpolation between the k-points): 2.2 min on 4 vCPUs (Intel Xeon)."]}}